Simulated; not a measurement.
{"formula": "RbGdSe2", "space_group": "R-3m", "property": "electric field gradients and quadrupole couplings", "method": {"name": "r²SCAN+rVV10", "program": "dft", "known_error": "In our tests on 74 crystals, none a known magnet or with a U, 83 quadrupole couplings lay typically 10% from the measured ones, but small ones can be far off, and in four salts with nearly degenerate d orbitals Fe's Mössbauer splittings were mostly 1.6 to 3 times too large."}, "notes": ["The gradients are for atoms at rest. Vzz is the tensor's principal value of largest size. A coupling is the size of eQVzz/h, for the isotope's tabulated quadrupole moment Q (Stone, IAEA, INDC(NDS)-0833, 2021).", "Spin–orbit coupling is left out, which can move the gradients at and beside Gd. In our tests it moved some heavy elements' by next to nothing, and Bi's in Bi₂Se₃ by over half.", "The gradient at Gd is less sure than the known error says: in our tests on three metals, Gd's was 0.4 to 1.6 times the measured one.", "The gradients are those of the magnetic state, whose order, uneven filling of the orbitals or slight distortion can give a site a gradient or an asymmetry that the structure's symmetry forbids. Where it makes a site's atoms differ, the largest is given. An NQR line leaves out the hyperfine field of that order, which would split it.", "The remaining notes are on the crystal's structure and ground state.", "The gap in r²SCAN+rVV10 is typically 20 to 30% too narrow, by our tests.", "r²SCAN+rVV10 can choose the wrong magnetic order, or give one to a crystal that really has none."], "caution": "Some of these results are doubtful; see the notes after them.", "values": {"sites": {"Rb": {"Vzz_1e21_V_per_m2": -5.17, "asymmetry": 0.0, "Vzz_axis": "along c", "isotope": "87Rb", "quadrupole_coupling_size_MHz": 16.7, "highest_NQR_line_MHz": 8.35}, "Gd": {"Vzz_1e21_V_per_m2": 3.22, "asymmetry": 0.01, "isotope": "155Gd", "quadrupole_coupling_size_MHz": 99.0, "highest_NQR_line_MHz": 49.5}, "Se": {"Vzz_1e21_V_per_m2": -0.028, "asymmetry": 0.81}}}, "structure": {"cell": {"a": 4.242, "c": 23.685}, "sites": [["Rb", "3a", 0, 0, 0], ["Gd", "3b", 0, 0, 0.5], ["Se", "6c", 0, 0, 0.233]], "relaxed_in": "r²SCAN+rVV10", "starting_structure": "a measured one from the Crystallography Open Database"}, "ground_state": {"method": "r²SCAN+rVV10", "program": "dft", "energy_above_hull_meV_per_atom": 0, "magnetic_order": "antiferromagnetic"}, "notes_on_the_results": {"notes": ["Where the asymmetry is near 1, Vzz's sign and axis say little."]}, "run_times": {"this_property": ["r²SCAN+rVV10 single point with electric field gradients (8 atoms, 196 k-points, spin-polarised): 20 s on 16 vCPUs (AMD EPYC)."]}}